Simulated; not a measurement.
{"what": "Modifying a surface, as before an etch: H replaced by Cl, on Ge(111), with one H on each top Ge atom", "coverage": "9 exchanges in the cell, which is 7.2 per nm², or 1 for each (1×1) cell of the unreconstructed face", "series": "The coverage changes, through 1, 3, 6 and 9 in the cell.", "method": "Plane-wave PAW DFT in our DFT code, with a smooth cutoff centred on 570 eV, a Γ-centred 3×3 mesh, a dipole correction, and Gaussian smearing of 0.02 eV, extrapolated to zero. Slabs and gases were relaxed in r²SCAN+rVV10. RPBE, rev-vdW-DF2 and HSE06 are single points on the r²SCAN+rVV10 structures and lattice, and of those only rev-vdW-DF2 has dispersion. The cell keeps the untreated lattice, so a modified layer can be strained. Energies have no zero-point, thermal or spin–orbit terms, and none is a barrier. Each slab's energy had a search for lower electronic states, spin-polarised ones included (a lighter one in HSE06). Each gas is the lowest of a few shapes, in each functional's own lowest spin, which needn't be the measured ground state.", "starting_surface": "Ge₅₄H₁₈, over 124.7 Å². The slab was cut from the bulk crystal, with 3 bilayers and an H-capped back. The lowest bilayer and its H are held.", "search": "Basin hopping with short anneals, on the learned potentials PET-MAD-XS and PET-MAD-S (1.6), which have no spin, tried 17,621 structures, with the added atoms on the surface, in its bonds and beneath it. The lowest structures on like materials, from other starting surfaces, at a lower coverage (repeated at other sites) and with other added elements were also tried here, first on a learned potential. The surface's own atoms could move, but none was added or lost beyond the exchange, which fixes only the net composition. A structure didn't count if a molecule had come off (but for a hydride that hydrogen bonds hold), if two like added atoms had bonded, if one lay among the held atoms, or if it stood over 6 Å above the starting top. DFT calculated 10 of them and relaxed 2, with PET-MAD-S choosing the optimiser's steps. The lowest in this cell needn't be the real surface's form, nor one that it can reach.", "known_errors": "This kind's check against measurements passed for structures, and missed for energies and levels. In r²SCAN+rVV10, 25 bond lengths of adatoms on metals, Si and Ge were off by a mean 1.3% (0.03 Å), and the commonest site was right in all 30 layers, though for I on Ni(100) the lowest structure was a rebuilt one, and not the measured overlayer. It overbound H, O, Cl and I on metals by a mean 12% of the bond to the free atom (0.41 eV in 14 cases, against a mark of 8%), and by 28% in the four with a halogen. On those 14, rev-vdW-DF2 erred by 12% and RPBE by 5%. They take the lowest calculated coverage, which can be below the measured one. In r²SCAN+rVV10, eight changes of a work function, ionisation energy or electron affinity were off by a mean 38% (0.51 eV, against a mark of 25%), and 11 of 12 measured signs were right. The largest error was 87% (2.6 eV), for O on diamond, where the search found a rebuilt layer that the real surface needn't have. No binding energy was checked on a semiconductor. Against nine measured enthalpies of reactions among main-group gases, the bare electronic energies were off by a mean 2% (0.16 eV) in r²SCAN+rVV10, 8% in RPBE, 5% in rev-vdW-DF2 and 2% in HSE06. Against four of tungsten's fluorides, which also lack spin–orbit coupling, r²SCAN+rVV10 overbound by a mean 7% (0.9 eV). Removal energies haven't been checked against measurements, and aren't etch rates. They can jump by several eV between coverages, with how well the hole heals. Of about 1,600 whose remaining atoms another calculation also reached, a fifth were over 10% lower with the rest in its lowest known form. RPBE's removal energies can be far below the others'. In one test each on Si, TiN and HfO₂, relaxing the slabs in RPBE at its own volume raised them by 1, 5 and 19% (up to 0.65 eV), which closed under a fifth of that difference. A second search, twice as hard and from another seed, ended over 0.05 eV a cell above or below the first in 3 of 78 plain overlayers, and in 33 of 76 rebuilt layers. Those 33 differed by a median 3% of the mean reaction energy (0.04 eV), and four by over 10%. On the same structures and one k-point, VASP differed from our DFT code by a mean 0.7% in both 173 reaction energies (0.01 eV) and 100 removal energies (0.03 eV).", "lowest_structure_in_r²SCAN+rVV10": "The added atoms lie on the surface, and break none of its back bonds.", "reaction_energies_eV (negative is downhill)": [{"reaction": "H(surface) + HCl(g) → Cl(surface) + H₂(g)", "mean_from_the_starting_surface": {"r²SCAN+rVV10": -0.63, "RPBE": -0.39, "rev-vdW-DF2": -0.65, "HSE06": -0.4}, "methods_on_its_sign": "they agree", "mean_from_6_to_9_in_the_cell": {"r²SCAN+rVV10": -0.54, "RPBE": -0.26, "rev-vdW-DF2": -0.55, "HSE06": -0.28}}, {"reaction": "H(surface) + 1/2 Cl₂(g) → Cl(surface) + 1/2 H₂(g)", "mean_from_the_starting_surface": {"r²SCAN+rVV10": -1.59, "RPBE": -1.3, "rev-vdW-DF2": -1.51, "HSE06": -1.38}, "methods_on_its_sign": "they agree"}], "taking_off_an_atom": {"about": "The energy to take one atom of the surface into the gas, alone or with ligands from within 5 Å. PET-MAD-S ranked up to 12 unlike atoms that have enough within that reach, mostly with only their own and the nearest others, and DFT relaxed what the easiest of those left behind. That had no further search, so each value is an upper bound on its reaction's energy in this cell. A lone atom was taken from a modified site. Bonds and moves are net changes, since a like atom can drop into the hole. Only these products were tried.", "from_this_surface": [{"leaves_as": "GeCl(g)", "its_unpaired_electrons_in_r²SCAN+rVV10": 1, "energy_eV": {"r²SCAN+rVV10": 4.72, "RPBE": 2.72, "rev-vdW-DF2": 3.53, "HSE06": 4.48}, "methods_on_the_sign": "they agree", "bonds_cut": {"Ge–Ge": 3}, "its_ligands": "It had 1 of its 1 ligand already.", "atoms_tried": 2, "largest_move_of_the_rest_Å": 0.38, "doubts": ["Some of these results are doubtful; see the notes after them."], "notes_on_the_results": {"doubts": ["It has little or no gap in r²SCAN+rVV10, and the mesh was chosen for a slab with one."]}}, {"leaves_as": "GeCl₂(g)", "its_unpaired_electrons_in_r²SCAN+rVV10": 0, "energy_eV": {"r²SCAN+rVV10": 3.83, "RPBE": 1.58, "rev-vdW-DF2": 2.56, "HSE06": 3.37}, "methods_on_the_sign": "they agree", "bonds_cut": {"Ge–Ge": 3, "Ge–Cl": 1}, "its_ligands": "It had 1 of its 2 ligands, and took 1 from other atoms.", "atoms_tried": 2, "largest_move_of_the_rest_Å": 0.54, "doubts": ["Some of these results are doubtful; see the notes after them."], "notes_on_the_results": {"doubts": ["It has little or no gap in r²SCAN+rVV10, and the mesh was chosen for a slab with one."]}}, {"leaves_as": "GeCl₄(g)", "its_unpaired_electrons_in_r²SCAN+rVV10": 0, "energy_eV": {"r²SCAN+rVV10": 5.15, "RPBE": 2.55, "rev-vdW-DF2": 3.89, "HSE06": 4.47}, "methods_on_the_sign": "they agree", "bonds_cut": {"Ge–Ge": 3, "Ge–Cl": 3}, "its_ligands": "It had 1 of its 4 ligands, and took 3 from other atoms.", "atoms_tried": 1, "largest_move_of_the_rest_Å": 0.6, "doubts": ["Some of these results are doubtful; see the notes after them."], "notes_on_the_results": {"doubts": ["It has little or no gap in r²SCAN+rVV10, and the mesh was chosen for a slab with one."]}}], "from_the_starting_surface": [{"leaves_as": "GeH(g)", "its_unpaired_electrons_in_r²SCAN+rVV10": 1, "energy_eV": {"r²SCAN+rVV10": 5.63, "RPBE": 4.2, "rev-vdW-DF2": 4.74, "HSE06": 5.51}, "methods_on_the_sign": "they agree", "bonds_cut": {"Ge–Ge": 3}, "its_ligands": "It had 1 of its 1 ligand already.", "atoms_tried": 2, "largest_move_of_the_rest_Å": 0.19, "doubts": ["Some of these results are doubtful; see the notes after them."], "notes_on_the_results": {"doubts": ["It has little or no gap in r²SCAN+rVV10, and the mesh was chosen for a slab with one."]}}]}, "the_modified_layer": {"about": "All in r²SCAN+rVV10, as means over each group. For the surface's own atoms, two numbers are the values before and after the modification. Bonds are judged by distance. A back bond joins two of the starting surface's atoms, other than H and terminal groups, and counts as broken once it's 25% longer or another atom has gone into it. ICOHP (more negative for a stronger covalent bond, and not a bond energy) and the bond order ICOBI come from our DFT code's own, still provisional projection, and compare only between bonds of the same elements. Bader's charges are left out where their basins are in doubt. Löwdin's depend on the projection, and show only trends.", "added_atoms": [{"atoms": "9 Cl, bonded to 1 Ge", "height_over_those_Å": 2.15, "Bader_charge_e": -0.51, "Löwdin_charge_e": -0.19, "Cl–Ge": {"length_Å": 2.154, "ICOHP_eV": -6.47, "ICOBI": 0.91}}], "lowest_and_highest_added_atom_over_the_starting_top_Å": [0.6, 0.6], "mean_distance_to_the_nearest_like_added_atom_Å": {"Cl": 4.0}, "the_surface's_atoms": [{"atoms": "9 Ge, bonded to 1 Cl of the added atoms", "rise_Å": -0.01, "Bader_charge_e": [0.31, 0.52], "change_of_Löwdin_charge_e": 0.24, "back_bonds_an_atom": {"before": 3.0, "kept": 3.0}, "kept_back_bonds": {"to": "Ge", "length_Å": [2.438, 2.435], "ICOHP_eV": [-5.29, -5.29], "ICOBI": [0.904, 0.862]}}], "broken_back_bonds_in_the_cell": 0}, "levels_eV": {"about": "The edges are the highest filled and lowest empty levels on the mesh, from the vacuum over the top face. The whole slab's are often states of its untreated back, so the upper half's take only levels with a third or more of their weight above about the starting slab's middle, and can jump by 1 eV or more as a level crosses that share. They are a thin slab's, which may be surface states, and aren't the bulk's ionisation energy or electron affinity.", "edges": {"r²SCAN+rVV10": {"before": {"whole_slab": [-4.54, -3.73], "upper_half": [-4.54, -3.73]}, "after": {"whole_slab": [-6.14, -5.44], "upper_half": [-6.14, -5.44]}}, "HSE06": {"before": {"whole_slab": [-4.7, -3.52], "upper_half": [-4.7, -3.52]}, "after": {"whole_slab": [-6.39, -5.3], "upper_half": [-6.39, -5.3]}}}, "rise_of_the_vacuum_level_over_the_held_atoms'_potential": {"r²SCAN+rVV10": 1.7, "RPBE": 1.6, "rev-vdW-DF2": 1.6, "HSE06": 1.78}}, "other_structures": {"others_that_r²SCAN+rVV10_relaxed_to_within_0.01_to_0.2_eV_a_cell": 0, "some_with_other_sites_or_bonds (which needn't be the next lowest)": [{"r²SCAN+rVV10_energy_above_this_one_eV_a_cell": 0.47, "added_atoms": "9 Cl bonded to 1 Ge. Broken bonds of the surface's own: 9. New ones: 9."}]}, "structure": {"about": "Relaxed in r²SCAN+rVV10, in Cartesian Å, and without its 45 deepest atoms.", "cell": [[12.0, 0.0, 0.0], [-6.0, 10.392, 0.0], [0.0, 0.0, 30.0]], "added": ["Cl 4.00 6.93 12.97", "Cl 8.00 6.93 12.97", "Cl 0.00 6.93 12.97", "Cl 6.00 3.47 12.97", "Cl 10.00 3.47 12.97", "Cl 12.00 0.00 12.97", "Cl 4.00 0.00 12.97", "Cl 8.00 0.00 12.97", "Cl 2.00 3.47 12.97"], "others": ["Ge 4.00 6.93 10.82", "Ge 8.00 0.00 10.82", "Ge 6.00 3.46 10.82", "Ge 8.00 6.93 10.82", "Ge 12.00 0.00 10.82", "Ge 10.00 3.46 10.82", "Ge 0.00 6.93 10.82", "Ge 4.00 0.00 10.82", "Ge 2.00 3.46 10.82", "Ge 0.00 4.62 10.05", "Ge 2.00 8.08 10.05", "Ge 6.00 1.16 10.05", "Ge 4.00 4.62 10.05", "Ge 6.00 8.08 10.05", "Ge 10.00 1.16 10.05", "Ge 8.00 4.62 10.05", "Ge -2.00 8.08 10.05", "Ge 2.00 1.16 10.05"]}, "second_search": {"method": "A random sample of series was searched again, twice as hard and from another seed, with the same DFT. The rest of this record is the first search's.", "lowest_structure_in_r²SCAN+rVV10": "The added atoms lie on the surface, and break none of its back bonds.", "mean_energy_of H(surface) + HCl(g) → Cl(surface) + H₂(g), eV": {"r²SCAN+rVV10": -0.63, "RPBE": -0.39, "rev-vdW-DF2": -0.65}, "rise_of_the_vacuum_level_eV": {"r²SCAN+rVV10": 1.7, "RPBE": 1.6, "rev-vdW-DF2": 1.6}}, "run_times": ["r²SCAN+rVV10 relaxation of the starting surface in our DFT code, with other functionals' single points (72 atoms): 608 s on 16 vCPUs (AMD EPYC).", "r²SCAN+rVV10 relaxations of a gas in our DFT code, with other functionals' single points, 7 runs (2 to 5 atoms): 29 to 582 s each on 8 vCPUs (AMD EPYC).", "relaxations with the treatment undone, on the learned potential PET-MAD-S (1.6): 71 s on 16 vCPUs (Intel Xeon).", "r²SCAN+rVV10 relaxations of the surfaces that products leave behind, in our DFT code, with other functionals' single points, 2 runs (70 atoms): 3,005 to 11,219 s each on 16 vCPUs (AMD EPYC, Intel Xeon).", "HSE06 single points in our DFT code, from r²SCAN+rVV10's states (70 atoms): 98 s on one H200.", "a look for atoms to remove, on the learned potential PET-MAD-S (1.6), 2 runs: 20 to 31 s each on 16 vCPUs (AMD EPYC 9755, Intel Xeon).", "basin hopping on the learned potentials PET-MAD-XS and PET-MAD-S (1.6), 4 runs (72 atoms): 1,231 to 2,030 s each on 16 vCPUs (AMD EPYC, Intel Xeon).", "r²SCAN+rVV10 relaxations of a coverage's candidates in our DFT code, with other functionals' single points, 2 runs (72 atoms): 3,636 to 5,772 s each on 16 vCPUs (Intel Xeon).", "relaxations with a learned potential, and not DFT, 5 runs (72 atoms): 1 s each on one shared H100.", "HSE06 single points in our DFT code, from r²SCAN+rVV10's states (67 atoms): 213 s on one H100."]}